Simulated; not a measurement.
{"film": "amorphous In–Ga–Zn oxide (In:Ga:Zn = 2:1:2)", "defect": "two added H, from a split H₂", "method": "Plane-wave PAW DFT in VASP 6.6.1, with the potentials In_d, Ga_d_GW, Zn, O and H, at 450 eV, in a periodic amorphous cell of about 72 metal atoms, made self-consistent at the one k-point (¼, ¼, ¼). Each run begins with a rough one in PBEsol, which in a charged cell gives a BRMIX warning, as it starts from neutral atoms. Every run is a single point at a structure that r²SCAN relaxed in our DFT code, in a cell that a learned potential had quenched. A defect's structure is a minimum from a search about one site. It needn't be the lowest there, nor its charge the stable one. The cell has one defect for about 100 O, and a uniform background cancels any charge. Its O are matched to the perfect film's by the least movement, which also names any vacant site, and a distance from the defect is from the nearest of that site and its H. r²SCAN and LAK are meta-GGAs, and HSE06 is a screened hybrid. A quadrupole coupling, as NMR sees it, is C_Q = eQV_zz/h, where V_zz is the largest principal value in size of the electric field gradient at the nucleus, with the atoms at rest and no spin. η is that tensor's asymmetry, from 0 to 1, and near 1 the sign of C_Q means little. Q is 2.85783 for ²H, −25.58 for ¹⁷O, 772 for ¹¹⁵In, 107 for ⁷¹Ga and 122 for ⁶⁷Zn, in mb (Pyykkö, Mol. Phys. 116, 1328, 2018), the last good to 8%. The cores are frozen, so their polarisation is left out. The atoms described are any H, any hydroxyl's O, the nearest metal to any H on metal and, where electrons are trapped, the nearby metal or pair of metals whose spheres gain most s electrons in r²SCAN. Beside an H, those must also match the metals that hold the electrons in our DFT code. If that leaves no O or no metal, the most changed one is added, which is that within 4 Å whose 1s level the defect moves most, up or down. In, Ga and Zn count as bonded to O within 2.65, 2.35 and 2.5 Å, and to H within 2.45, 2.2 and 2.25, and H to O within 1.3.", "film's_making": "The film is modelled by 7 cubic, periodic and stoichiometric cells of 161 atoms, with no surface and no hydrogen of their own. A learned potential cooled each from a melt, at 10 K/ps from 1,900 to 700 K, at no pressure. 1 more of this film's cells was dropped for beginning to crystallise. r²SCAN relaxed the cells to zero pressure, though a cube keeps a shear stress of about 1 GPa, and aged them: it put a vacancy (neutral, and +2) or a proton at each O, or a hydride beside each metal atom, relaxed, undid that and relaxed again, and kept any form that was over 0.04 eV lower with no O–O or metal–metal bond. A wider search can still find lower ones. A sputtered or ALD film isn't made so, and its structure may differ.", "known_errors": "Against PySCF's r²SCAN with all electrons in 11 small molecules, the gradients at In, Ga and Zn were on average 10 to 12% too small with the usual potentials, and 2 to 4% with semicore ones, which free the next s and p shells. With either they were about 4% too small at O, and 3% too large at H. In four cells of amorphous InGaZnO₄, semicore potentials raised In's by 10%, Ga's by 9% and Zn's by 4%. No value here is corrected for that. In five defects' cells with the usual potentials, a cutoff of 600 eV or four k-points moved an element's in r²SCAN by under 1% on average. No larger cell was tried, and no second code has repeated a film.", "lab_check": "Against seven measured couplings of Zn, Ga and O in crystalline oxides and hydroxides, r²SCAN's median miss was 20%, which misses our bar of 15%, LAK's 20% and HSE06's 18%. r²SCAN's were 20 to 26% too small at three Ga, 43% at the one Zn, and up to 17% too large at three O. With semicore potentials, which we tried afterwards, its median miss was 18%. We found none at In or H, or in a film.", "series": "Quadrupole couplings: split H₂ molecules in amorphous In–Ga–Zn oxide (In:Ga:Zn = 2:1:2)", "cell": {"name": "cell 3, site 156", "atoms_with_no_defect": "In28 Ga14 Zn28 O91", "side_Å": 12.62, "film's_density_g/cm³": 6.03}, "charge": "0", "hydrogen_is": "one H on metal and a hydroxyl", "atoms_within_4_Å_of_the_defect_or_described_below,_by_their_numbers_in_this_cell,_xyz_in_Å": "H 161: 0.00 0.00 0.00; H 162: -1.00 0.05 -0.77; O 156: 0.77 0.02 0.68; In 18: -1.47 1.83 -1.21; Zn 66: 1.75 -1.58 0.14; Zn 60: -0.29 0.30 2.34; Zn 51: 1.43 2.00 0.46; Zn 56: -2.47 -0.31 -2.79; O 98: -3.42 0.72 -1.25; O 139: -1.23 1.21 -3.21; Ga 39: -3.28 0.37 0.71; O 96: -2.21 2.04 0.77; O 134: -2.30 -2.15 -2.24; Ga 40: -2.54 -2.49 -0.49; O 124: -2.16 -0.36 2.20; O 112: 0.47 2.86 -1.14; O 94: 0.37 2.33 2.13; O 110: -1.13 -2.93 0.56; O 106: -3.83 -1.43 0.30; O 105: 0.28 -1.59 -3.61; O 133: 1.47 -3.14 -1.00; O 120: 2.32 0.52 -2.92; Zn 67: -1.92 -2.34 2.28; O 76: 3.12 2.14 -0.47; In 17: 0.55 0.41 -4.25; Ga 29: -1.23 3.21 1.71; O 144: 3.67 -1.14 -0.29; O 88: 2.34 -2.58 1.73", "nuclei": [{"nucleus": "²H of atom 161", "is": "a hydroxyl's H", "neighbours_(and_how_many_O_each_metal_has)": "nearest O at 1.023 and 3.11 Å; its O has Zn at 1.95 Å (4 O), Zn at 1.99 Å (4 O), Zn at 2.10 Å (4 O); H at 1.264 Å", "C_Q_MHz": {"r²SCAN": 0.163, "LAK": 0.157, "HSE06": 0.163}, "η": {"r²SCAN": 0.05, "LAK": 0.05, "HSE06": 0.05}}, {"nucleus": "²H of atom 162", "is": "an H on metal", "neighbours_(and_how_many_O_each_metal_has)": "In at 1.90 Å (5 O); nearest O at 2.28 and 2.56 Å; H at 1.264 Å", "C_Q_MHz": {"r²SCAN": 0.036, "LAK": 0.037, "HSE06": 0.037}, "η": {"r²SCAN": 0.73, "LAK": 0.73, "HSE06": 0.74}}, {"nucleus": "¹⁷O of atom 156", "is": "a hydroxyl's O", "neighbours_(and_how_many_O_each_metal_has)": "Zn at 1.95 Å (4 O), Zn at 1.99 Å (4 O), Zn at 2.10 Å (4 O); H at 1.023 and 2.28 Å", "from_the_defect_Å": 1.02, "in_the_perfect_film": "Zn at 1.90 Å (4 O), Zn at 1.91 Å (4 O), Zn at 1.94 Å (4 O)", "moved_from_there_Å": 0.34, "in_the_perfect_film_in_r²SCAN": {"C_Q_MHz": 2.92, "η": 0.18}, "C_Q_MHz": {"r²SCAN": -2.67, "LAK": -2.96, "HSE06": -2.71}, "η": {"r²SCAN": 0.69, "LAK": 0.54, "HSE06": 0.71}}, {"nucleus": "¹¹⁵In of atom 18", "is": "the nearest metal to an H on metal", "neighbours": "O at 2.11, 2.13, 2.18, 2.20 and 2.24 Å; H at 1.90 Å; nearest metal Zn at 2.84 Å", "from_the_defect_Å": 1.9, "in_the_perfect_film": "O at 2.06, 2.08, 2.15, 2.16 and 2.19 Å; nearest metal Zn at 2.96 Å", "moved_from_there_Å": 0.12, "in_the_perfect_film_in_r²SCAN": {"C_Q_MHz": 271, "η": 0.79}, "C_Q_MHz": {"r²SCAN": 157, "LAK": 156, "HSE06": 164}, "η": {"r²SCAN": 0.36, "LAK": 0.34, "HSE06": 0.34}}], "other_atoms_within_4_Å": {"columns": "the atom (and its neighbours), its distance from the defect in Å, C_Q in MHz in the perfect film in r²SCAN, the same here in r²SCAN, LAK and HSE06, and η here in r²SCAN", "rows": ["Zn 66 (4 O) 2.36 -23.8 -12.7 -12.8 -13.2 0.32", "Zn 60 (4 O) 2.38 33.8 30.5 31.1 30.7 0.43", "Zn 51 (4 O) 2.50 -22.7 -24.6 -25.0 -25.7 0.54", "Zn 56 (4 O) 2.53 25.1 21.3 21.8 21.5 0.75", "O 98 (InGaZn2) 2.56 3.64 3.43 3.29 3.52 0.70", "O 139 (In3Zn) 2.71 2.88 2.98 2.81 3.18 0.58", "Ga 39 (5 O) 2.74 -11.0 11.9 12.0 12.3 0.62", "O 96 (InGa2) 2.79 5.23 4.95 -4.66 5.13 0.97", "O 134 (GaZn2) 2.95 3.22 -3.07 -2.93 -3.21 0.89", "Ga 40 (4 O) 2.98 19.6 20.8 21.0 21.8 0.50", "O 124 (InGaZn2) 3.11 1.63 1.37 1.32 1.44 0.75", "O 112 (In3Zn) 3.12 3.32 2.59 2.42 2.74 0.20", "O 94 (InGaZn2) 3.18 2.72 2.48 2.39 2.55 0.62", "O 110 (InGaZn) 3.19 5.13 5.14 4.79 5.32 0.37", "O 106 (Ga2Zn) 3.36 3.78 3.82 3.61 3.95 0.45", "O 105 (In2Ga) 3.53 5.73 5.89 5.53 6.10 0.03", "O 133 (In2Zn) 3.60 4.57 4.74 4.29 5.02 0.30", "O 120 (In2Zn) 3.76 4.90 4.95 4.49 5.27 0.48", "Zn 67 (4 O) 3.79 8.4 -9.6 -9.7 -10.0 0.99", "O 76 (InZn3) 3.81 1.09 1.11 1.11 1.19 0.73", "In 17 (6 O) 3.83 -85 -99 -97 -104 0.91", "Ga 29 (4 O) 3.84 -12.3 -15.8 -15.9 -16.8 0.10", "O 144 (InZn3) 3.85 -3.55 -3.58 -3.37 -3.79 0.42", "O 88 (In2Zn) 3.89 4.63 -4.43 -4.11 -4.72 0.84"]}, "run_times": ["r²SCAN ground state, with core levels and field gradients, in VASP, 2 runs (161 to 163 atoms): 517 to 564 s each on 16 vCPUs (AMD EPYC, Intel Xeon).", "LAK ground state, with core levels and field gradients, in VASP (163 atoms): 765 s on 16 vCPUs (AMD EPYC).", "HSE06 ground state, with core levels and field gradients, in VASP (163 atoms): 3,118 s on 16 vCPUs (AMD EPYC)."]}